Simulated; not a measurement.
{"material": "amorphous SiO₂/largely crystalline HfO₂ with an oxide layer of 75% P and 25% In", "family": "dipole layers between amorphous silica and largely crystalline hafnia", "design": {"dopant": "P", "codopant": "In", "share": 25}, "added_cations_1e14_per_cm2": {"In": 1.81, "P": 5.44}, "method": "Learned potentials made this structure. NEP89 quenched the two films, and PET-MAD relaxed them, and then, with every mass set to 25 u, melted the middle of the stack at 5000 K, held it at 3200 K for 4.5 ps, cooled it to 1400 K in 9 ps and then to 100 K, and relaxed it. r²SCAN at 500 eV (PAW, Γ point, dipole correction) then relaxed it for up to 12 steps, towards 0.12 eV/Å. Atoms tagged 0 stayed where the potentials put them, and those tagged 2 moved as one body. The undoped stacks' and crystalline oxides' values were calculated beforehand in the DFT code, with the same PAW files. A threshold shift is the vacuum step of a blank, which is the same stack with a layer of HfO₂, less this stack's. In trials with P alone, no chain of bonds joined the silica to the hafnia in 3 of 16 cells. The shift of such a cell is that of two separate faces with the oxide between them, and not of a bonded gate stack.", "check_against_measurements": "This method missed its check: for six elements, differences between mean shifts were 0.32 V off, where 0.25 was allowed and predicting no change gives 0.44. That supports a large change's direction, and not its size. The other quantities are unchecked. No measured shift was compared for In. No measured shift was compared for P.", "limits": "There is no silicon channel, gate metal or fixed charge, and the layer was put at the interface by hand. The potentials have no explicit long-range electrostatics. PET-MAD's energies favour large dipoles more than r²SCAN's do, so it probably exaggerates differences between layers. The slab's free faces can set its gap. The melt's height is fixed by an assumed volume for each oxide, which the added thickness mostly repeats.", "note": "This is one small glass. Its step scatters from glass to glass by 0.6 to 1.2 V, depending on the layer, so only the mean of many is a prediction. A state's shares are as the DFT code divides it among the atoms, and another division would give other shares.", "zero_of_the_shifts": "The blank only adds HfO₂ to HfO₂, which should shift nothing, yet its vacuum step lies 0.26 ± 0.05 V from that of the stack with no layer, for an unknown cause. So the zero of these shifts is unsure by about that much, and those from the blank were mostly more negative than the measured ones.", "threshold_shift_of_all_cells_V": {"mean": -0.354, "standard_error": 0.098, "cells": 124, "mean_from_the_stack_with_no_layer": -0.081}, "r2SCAN": {"vacuum_step_hafnia_less_silica_eV": -4.44, "slab_gap_eV": 1.69, "highest_filled_state_shares": {"Si": 0.03, "O": 0.96, "Hf": 0.0, "P": 0.0, "In": 0.01}, "lowest_empty_state_shares": {"Si": 0.0, "O": 0.39, "Hf": 0.61, "P": 0.0, "In": 0.0}, "threshold_shift_V": 2.662, "largest_force_left_eV_per_angstrom": 0.093, "dopants": {"In": {"effective_coordination_number": 4.84, "oxygen_bond_angstrom": 2.139, "share_of_its_oxygens_on_Si": 0.56, "share_of_its_oxygens_on_Hf": 0.0}, "P": {"effective_coordination_number": 3.81, "oxygen_bond_angstrom": 1.536, "share_of_its_oxygens_on_Si": 0.0, "share_of_its_oxygens_on_Hf": 0.5}}, "Si_O_Si_bridges": 46, "oxygens_on_one_Si": 4, "O_O_bonds": 0}, "structure_from_the_learned_potentials": {"cell_angstrom": [10.5, 10.5, 30.0], "elements": "Si O O Si O O O O O O O O O O Si O O O O Si O Si O Si O O O Si O O Si O Si Si O O O O O Si O O Si Si Si Si Si O O O O O O Si Si O O O Si Si Si Si O O O O O O Si Si O O O O O Hf O O Hf Hf O O O Hf Hf O Hf O Hf O O Hf O O O O O O O O O O Hf Hf O Hf O Hf Hf Hf O O Hf O O O O O O O O Hf O O O O O O Hf O O Hf O Hf Hf O Hf O Hf Hf Hf O O O O P O In O O O O P P O O O P O P O O P O O O In O O O", "tags": "01100000110010110111111101010010011001101110101111100110110000110000011012222112121222122211122222122121112111112111221112112121122211112221212211111111111111111111111111", "positions_angstrom": [[5.218, 5.362, 7.932], [0.803, 6.082, 11.493], [8.096, 3.685, 8.997], [4.324, 3.213, 6.043], [1.137, 1.319, 5.859], [6.629, 0.207, 6.061], [0.399, 10.289, 8.013], [4.559, 6.758, 7.373], [2.142, 5.642, 9.331], [2.799, 7.821, 11.348], [2.836, 3.386, 5.401], [2.194, 7.564, 6.589], [0.992, 8.134, 9.685], [7.838, 1.337, 8.178], [1.805, 3.966, 9.096], [9.155, 5.858, 9.96], [4.456, 1.588, 6.172], [9.049, 8.96, 9.759], [5.861, 6.897, 11.683], [9.032, 2.704, 12.213], [5.297, 5.528, 9.499], [4.45, 9.768, 9.362], [3.534, 10.338, 10.582], [6.255, 2.81, 11.719], [0.028, 6.51, 5.44], [10.102, 9.541, 11.952], [10.154, 7.907, 7.594], [9.689, 5.801, 11.5], [5.563, 3.87, 5.167], [4.366, 4.037, 7.465], [3.363, 3.42, 11.646], [4.326, 9.26, 6.22], [7.028, 4.199, 5.869], [9.373, 4.646, 8.956], [8.996, 7.156, 12.033], [3.38, 8.829, 8.585], [7.637, 2.713, 6.077], [5.629, 8.878, 10.007], [4.685, 6.586, 18.701], [1.472, 2.885, 6.137], [3.901, 4.97, 11.665], [7.395, 9.107, 11.871], [5.937, 8.5, 11.56], [0.607, 7.782, 6.27], [1.736, 6.909, 10.442], [0.201, 0.11, 6.392], [8.906, 8.682, 11.41], [6.446, 4.388, 11.465], [9.358, 4.331, 12.124], [7.466, 2.456, 12.727], [4.765, 9.117, 12.504], [1.792, 2.91, 7.729], [9.182, 0.542, 6.08], [5.352, 5.503, 11.119], [7.888, 2.182, 9.542], [9.522, 5.233, 7.49], [6.46, 2.026, 10.299], [2.779, 3.187, 10.138], [10.381, 8.952, 8.826], [7.81, 1.194, 6.577], [5.103, 0.162, 6.613], [3.623, 8.076, 7.159], [0.22, 3.87, 9.423], [9.02, 1.995, 10.7], [5.194, 0.178, 8.221], [0.514, 9.245, 5.556], [6.644, 5.122, 7.164], [0.252, 3.848, 5.664], [9.777, 5.136, 5.903], [3.255, 9.349, 11.894], [2.269, 2.915, 12.703], [8.309, 4.967, 5.181], [9.197, 2.466, 19.777], [5.489, 8.489, 23.009], [5.49, 5.77, 22.824], [1.992, 7.025, 24.406], [1.991, 5.771, 22.824], [1.683, 2.418, 20.213], [8.946, 6.278, 20.742], [5.487, 1.769, 24.398], [7.04, 7.118, 20.278], [3.737, 0.476, 24.762], [3.765, 7.124, 20.879], [7.238, 9.607, 23.294], [0.239, 4.362, 23.312], [1.986, 3.244, 23.015], [3.612, 8.472, 19.29], [7.235, 2.916, 24.832], [8.986, 1.769, 24.4], [8.988, 3.248, 23.019], [8.89, 9.884, 19.224], [3.528, 3.384, 19.585], [7.312, 9.817, 21.272], [7.238, 8.171, 24.828], [1.982, 0.521, 22.811], [8.993, 5.776, 22.83], [8.985, 0.522, 22.811], [1.991, 8.491, 23.008], [8.271, 9.242, 16.778], [0.236, 2.916, 24.833], [5.487, 0.518, 22.81], [8.107, 4.04, 17.679], [3.738, 4.359, 23.304], [2.196, 0.597, 20.722], [0.024, 4.797, 20.936], [5.447, 5.876, 20.626], [3.74, 8.173, 24.827], [1.915, 6.138, 20.708], [7.201, 3.245, 19.252], [0.332, 3.583, 19.242], [4.395, 6.088, 16.221], [3.7, 4.608, 21.234], [5.49, 7.023, 24.407], [5.636, 9.36, 19.194], [1.855, 7.432, 19.136], [4.064, 1.601, 20.366], [7.235, 0.475, 24.767], [3.742, 5.728, 24.779], [6.946, 1.661, 20.453], [10.027, 9.524, 14.919], [2.108, 9.917, 19.148], [3.74, 9.608, 23.29], [5.432, 4.204, 19.42], [2.069, 4.752, 19.238], [7.24, 5.728, 24.784], [9.176, 7.32, 18.971], [8.99, 8.494, 23.016], [0.252, 10.207, 21.012], [8.806, 0.662, 20.707], [5.489, 3.243, 23.013], [0.247, 5.729, 24.787], [1.985, 1.769, 24.399], [7.45, 4.649, 20.944], [5.562, 0.218, 20.684], [7.503, 8.453, 18.55], [0.178, 7.374, 21.029], [0.24, 9.61, 23.292], [0.234, 0.474, 24.768], [8.992, 7.026, 24.413], [0.258, 8.736, 19.322], [7.238, 4.362, 23.31], [3.75, 9.724, 21.157], [3.736, 2.917, 24.828], [0.244, 8.172, 24.826], [5.664, 5.277, 14.155], [4.794, 4.85, 15.23], [4.701, 2.522, 12.135], [0.409, 0.165, 13.337], [9.803, 3.233, 15.935], [10.36, 4.875, 17.761], [0.769, 2.252, 17.714], [6.416, 7.384, 17.138], [0.156, 1.988, 16.357], [9.24, 4.58, 16.729], [5.576, 3.879, 16.279], [6.089, 2.035, 17.813], [3.726, 2.85, 17.65], [4.998, 2.512, 16.851], [4.605, 1.599, 15.696], [4.928, 7.109, 17.244], [8.871, 5.596, 15.77], [1.203, 1.57, 15.338], [9.656, 9.716, 16.346], [0.21, 9.2, 17.327], [2.396, 10.166, 13.008], [3.455, 4.189, 15.003], [3.061, 2.2, 14.382], [4.02, 8.331, 17.228], [10.024, 1.965, 13.197], [9.585, 0.853, 16.544]]}, "structure_after_r2SCAN": {"cell_angstrom": [10.5, 10.5, 30.0], "elements": "Si O O Si O O O O O O O O O O Si O O O O Si O Si O Si O O O Si O O Si O Si Si O O O O O Si O O Si Si Si Si Si O O O O O O Si Si O O O Si Si Si Si O O O O O O Si Si O O O O O Hf O O Hf Hf O O O Hf Hf O Hf O Hf O O Hf O O O O O O O O O O Hf Hf O Hf O Hf Hf Hf O O Hf O O O O O O O O Hf O O O O O O Hf O O Hf O Hf Hf O Hf O Hf Hf Hf O O O O P O In O O O O P P O O O P O P O O P O O O In O O O", "tags": "01100000110010110111111101010010011001101110101111100110110000110000011012222112121222122211122222122121112111112111221112112121122211112221212211111111111111111111111111", "positions_angstrom": [[5.218, 5.362, 7.932], [0.839, 6.074, 11.496], [8.101, 3.693, 9.028], [4.324, 3.213, 6.043], [1.137, 1.319, 5.859], [6.629, 0.207, 6.061], [0.399, 10.289, 8.013], [4.559, 6.758, 7.373], [2.157, 5.649, 9.332], [2.808, 7.848, 11.369], [2.836, 3.386, 5.401], [2.194, 7.564, 6.589], [0.998, 8.138, 9.694], [7.838, 1.337, 8.178], [1.806, 3.968, 9.078], [9.17, 5.865, 9.976], [4.456, 1.588, 6.172], [9.053, 8.952, 9.764], [5.879, 6.867, 11.687], [9.039, 2.713, 12.211], [5.258, 5.529, 9.505], [4.478, 9.749, 9.337], [3.598, 10.345, 10.58], [6.282, 2.778, 11.694], [0.028, 6.51, 5.44], [10.178, 9.557, 11.908], [10.154, 7.907, 7.594], [9.723, 5.803, 11.503], [5.563, 3.87, 5.167], [4.366, 4.037, 7.465], [3.344, 3.399, 11.642], [4.326, 9.26, 6.22], [7.028, 4.199, 5.869], [9.379, 4.655, 8.956], [9.062, 7.17, 12.057], [3.38, 8.829, 8.585], [7.637, 2.713, 6.077], [5.645, 8.845, 9.997], [5.029, 6.27, 18.572], [1.472, 2.885, 6.137], [3.925, 4.928, 11.715], [7.446, 9.088, 11.87], [6.003, 8.466, 11.533], [0.607, 7.782, 6.27], [1.749, 6.911, 10.428], [0.201, 0.11, 6.392], [8.964, 8.682, 11.407], [6.442, 4.345, 11.413], [9.372, 4.335, 12.138], [7.473, 2.456, 12.735], [4.848, 9.108, 12.497], [1.792, 2.91, 7.729], [9.182, 0.542, 6.08], [5.354, 5.477, 11.11], [7.908, 2.177, 9.534], [9.522, 5.233, 7.49], [6.484, 1.978, 10.3], [2.78, 3.196, 10.133], [10.381, 8.952, 8.826], [7.81, 1.194, 6.577], [5.103, 0.162, 6.613], [3.623, 8.076, 7.159], [0.228, 3.882, 9.434], [9.036, 1.996, 10.709], [5.194, 0.178, 8.221], [0.514, 9.245, 5.556], [6.644, 5.122, 7.164], [0.252, 3.848, 5.664], [9.777, 5.136, 5.903], [3.358, 9.338, 11.862], [2.318, 2.788, 12.706], [8.309, 4.967, 5.181], [9.577, 2.143, 19.641], [5.844, 8.228, 22.822], [5.846, 5.509, 22.637], [2.348, 6.763, 24.219], [2.347, 5.51, 22.637], [2.033, 2.129, 19.973], [9.297, 5.982, 20.536], [5.842, 1.508, 24.21], [7.401, 6.82, 20.099], [4.093, 0.215, 24.575], [4.11, 6.847, 20.71], [7.594, 9.346, 23.108], [0.595, 4.101, 23.125], [2.342, 2.983, 22.828], [3.967, 8.167, 19.094], [7.591, 2.655, 24.645], [9.341, 1.508, 24.213], [9.344, 2.986, 22.832], [9.215, 9.543, 19.07], [3.904, 3.088, 19.361], [7.649, 9.531, 21.106], [7.594, 7.91, 24.641], [2.338, 0.259, 22.624], [9.348, 5.514, 22.643], [9.341, 0.261, 22.624], [2.346, 8.23, 22.821], [8.587, 8.969, 16.594], [0.592, 2.654, 24.646], [5.843, 0.257, 22.623], [8.68, 3.904, 17.742], [4.094, 4.098, 23.117], [2.551, 0.321, 20.516], [0.375, 4.509, 20.735], [5.812, 5.573, 20.443], [4.096, 7.911, 24.64], [2.275, 5.841, 20.508], [7.572, 2.928, 19.058], [0.672, 3.301, 19.01], [4.681, 5.611, 16.183], [4.073, 4.311, 21.049], [5.845, 6.762, 24.22], [5.993, 9.052, 19.006], [2.202, 7.135, 18.957], [4.416, 1.311, 20.183], [7.591, 0.213, 24.58], [4.098, 5.466, 24.592], [7.307, 1.355, 20.261], [10.35, 9.332, 14.739], [2.465, 9.62, 18.968], [4.095, 9.346, 23.104], [5.821, 3.899, 19.244], [2.442, 4.449, 19.069], [7.595, 5.467, 24.598], [9.528, 7.004, 18.757], [9.345, 8.232, 22.83], [0.61, 9.912, 20.833], [9.163, 0.351, 20.515], [5.845, 2.982, 22.826], [0.602, 5.467, 24.6], [2.341, 1.508, 24.212], [7.772, 4.363, 20.832], [5.918, -0.08, 20.482], [7.847, 8.118, 18.304], [0.509, 7.087, 20.839], [0.596, 9.348, 23.106], [0.59, 0.213, 24.581], [9.347, 6.765, 24.226], [0.607, 8.444, 19.115], [7.594, 4.1, 23.122], [4.106, 9.445, 20.976], [4.092, 2.656, 24.641], [0.599, 7.911, 24.639], [5.979, 5.126, 14.056], [5.148, 4.488, 15.051], [4.722, 2.46, 12.141], [0.531, 0.244, 13.203], [10.07, 2.992, 15.818], [10.939, 4.641, 17.486], [1.093, 1.964, 17.52], [6.735, 6.999, 16.96], [0.444, 1.734, 16.166], [9.699, 4.387, 16.601], [6.032, 3.52, 16.036], [6.556, 1.743, 17.598], [4.192, 2.515, 17.472], [5.433, 2.169, 16.614], [5.018, 1.221, 15.51], [5.248, 6.715, 17.077], [9.197, 5.402, 15.704], [1.446, 1.327, 15.123], [9.964, 9.487, 16.157], [0.511, 8.96, 17.154], [2.599, 10.279, 13.016], [3.886, 3.715, 14.807], [3.475, 1.697, 13.992], [4.353, 7.948, 17.045], [10.0, 1.958, 13.22], [9.855, 0.61, 16.409]]}, "run_times": ["melt and quench of 2 cells with the learned potential PET-MAD, 64 runs (170 atoms): 2,141 to 4,055 s each on 4 vCPUs (AMD EPYC, Intel Xeon).", "r²SCAN relaxation, 128 runs (170 atoms): 120 to 1,456 s each on 16 vCPUs (AMD EPYC, Intel Xeon).", "HSE06 single point, 4 runs (170 atoms): 403 to 1,291 s each on 16 vCPUs (AMD EPYC, Intel Xeon)."]}